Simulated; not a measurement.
{"formula": "Mg(O2)F2", "space_group": "C2/m", "property": "refractive index and optical absorption", "method": {"name": "r²SCAN+rVV10 by independent particles, moved to HSE06's gap, without excitons, local fields, phonons or spin–orbit coupling", "program": "dft", "known_error": "We have no test on magnets, and in our tests on 54 other crystals with direct gaps over 1.2 eV, it missed the refractive index measured below the gap by 3% on average."}, "notes": ["In a magnet one shift for all transitions is crude, and those within an ion's own shell, which colour many such crystals, are missing. Its magnetic order, with its orbitals, has less symmetry than the given structure, and so adds to any difference between polarisations. Domains, or warmth, would average that part out. Local fields would lower the index and the absorption most for light polarised perpendicular to its layers. In our tests on four layered semiconductors, that index less the one within the layers was 0.2 to 0.6 too high, so a large birefringence may be half the real one, and a small one many times too small or of the wrong sign.", "Local fields, which are strong in an O–O pair, would lower the index most along its bond, and can halve the birefringence.", "The onsets share the error of HSE06's gap. We have no test on such magnets, and in our tests on 44 magnetic insulators of 3d metals HSE06 missed the measured gap by 0.7 eV on average.", "The remaining notes are on the crystal's structure and ground state.", "Where the moments lie on non-metals, the gap in r²SCAN+rVV10 can be far narrower than a hybrid functional's.", "r²SCAN+rVV10 can choose the wrong magnetic order, or give one to a crystal that really has none."], "caution": "The crystal's structure or ground state is in some doubt; see the notes after the results.", "structure": {"cell": {"a": 5.302, "b": 3.046, "c": 8.068, "beta": 89.94}, "sites": [["Mg", "2a", 0, 0, 0], ["O", "4i", 0.0152, 0, 0.4261], ["F", "4i", 0.333, 0, 0.1157]], "relaxed_in": "r²SCAN+rVV10", "starting_structure": "a calculated one from the Alexandria database"}, "values": {"refractive_index_at_long_wavelengths": 1.39, "electronic_permittivity": 1.93, "refractive_index_at_589_nm": 1.4, "refractive_index_at_589_nm_by_polarisation": {"at 31° from a": 1.34, "at 29° from b": 1.38, "at 11° from c": 1.49}, "birefringence_at_long_wavelengths": 0.144, "birefringence_at_589_nm": 0.148, "abbe_number": 51, "onset_of_direct_absorption_at_1_per_μm_eV": 4.68, "onset_above_band_gap_eV": 0.25, "onset_of_direct_absorption_at_10_per_μm_eV": 5.1, "direct_absorption_at_589_nm_per_μm": 0, "efficiency_of_an_ideal_solar_cell_0.5_μm_thick_by_direct_absorption_percent": 0.0}, "ground_state": {"method": "r²SCAN+rVV10", "program": "dft", "energy_above_hull_meV_per_atom": 81, "magnetic_order": "antiferromagnetic"}, "notes_on_the_results": {"notes": ["Every transition is moved up by 1.88 eV, which makes the least direct gap 4.68 eV, as in HSE06. The band gap in HSE06 is 4.43 eV, and without phonons nothing is absorbed between the two.", "The transition across r²SCAN+rVV10's least direct gap is weak: its Kane energy 2|p|²/m is 0.12 eV, as a mean over polarisations. No transition at that point up to 3.0 eV higher has a mean Kane energy of 1 eV.", "Some polarisation reaches 1 per μm at 4.68 eV, and each has done so by 7.44 eV. But they don't all reach it at once until 7.85 eV.", "Up to 12 eV, the mean ε₂, smoothed by 0.1 eV, has peaks of 1.1 at 5.2 eV, 0.19 at 7.9 eV and 6.6 at 9.6 eV.", "The remaining notes are on the crystal's structure and ground state.", "In its magnetic order, a distortion strains the crystal by up to 0.8% and shifts atoms by up to 0.04 Å, which is averaged out in the structure that is given."]}, "run_times": {"this_property": ["HSE06 single point with band energies (10 atoms, 48 k-points, bands at 1 k-point, spin-polarised): 10 s on 16 vCPUs (AMD EPYC).", "r²SCAN+rVV10 single point with independent-particle optics (10 atoms, 288 k-points, 66 bands, k·p interpolation between the k-points, spin-polarised): 27 s on 16 vCPUs (AMD EPYC).", "r²SCAN+rVV10 single point with independent-particle optics (10 atoms, 288 k-points, 1 k-point for the optics, 16 empty bands, spin-polarised): 28 s on 16 vCPUs (AMD EPYC).", "Together these used 17 vCPU-minutes."]}}